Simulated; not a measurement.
{"formula": "TaNb2In", "space_group": "Cmmm", "property": "optical response and colour of a metal", "method": {"name": "r²SCAN", "program": "dft", "known_error": "In our tests on 21 metals, its reflectance near 633 nm missed the measured one by 4 percentage points in the median, but by 19 to 28 in copper, TiN and AuAl₂, and in an earlier test by 38 in VN."}, "notes": ["The spectrum is that of independent particles, without local fields or spin–orbit coupling. The free electrons' damping isn't calculated, but taken as 0.1 eV. The transitions between bands are smeared by 0.1 eV, and their lifetimes, which would smooth peaks and dips, are left out.", "A reflectance is a flat surface's at normal incidence, and the colour is that of its mirror reflection in daylight. They and ε are means over polarisations. The film is free-standing and has that mean ε, and the sunlight is AM1.5G. The sphere is far smaller than the wavelength, and a value for a range is a mean over photon energy.", "The lowest plasmon is taken as the first energy at which ε₁ rises through zero with an ε₂ under 2, or under 5 if that zero is sharp. The strongest peak of energy loss can lie far higher. Over 8 eV ε₁ often grazes zero, so the plasmon can be many eV wide, and another zero could have counted. Its energy hasn't been tested against measurement."], "caution": "The crystal's structure or ground state is in some doubt; see the notes after the results.", "values": {"unscreened_plasma_energy_of_free_electrons_eV": 5.48, "least_unscreened_plasma_energy_over_polarisations_eV": 4.21, "polarisation_of_plasmon_and_onset": "along a", "lowest_plasmon_eV": 19.08, "interband_onset_eV": null, "reflectance_percent": {"450 nm": 56, "550 nm": 54, "633 nm": 54, "650 nm": 55}, "permittivity_at_633_nm": {"ε1": 0.96, "ε2": 22}, "interband_ε2": {"0.5 eV": 53, "0.75 eV": 33, "1 eV": 32, "1.25 eV": 34, "1.5 eV": 28, "2 eV": 22, "3 eV": 18, "5 eV": 16}, "colour_CIELAB": {"L*": 78, "a*": 1, "b*": -1, "C*": 2}, "sunlight_absorbed_by_an_opaque_piece_percent": 39, "daylight_through_a_10_nm_film_percent": 20, "width_of_hyperbolic_range_eV": 0.0, "absorption_of_a_small_sphere_in_water_um2_per_um3": {"400 to 700 nm": 12, "700 to 1350 nm": 4.8}, "mean_interband_ε2_from_800_to_2500_nm": 34}, "structure": {"cell": {"a": 3.494, "b": 4.596, "c": 9.397}, "sites": [["Ta", "2a", 0, 0, 0], ["Nb", "4l", 0, 0.5, 0.2431], ["In", "2d", 0, 0, 0.5]], "relaxed_in": "r²SCAN", "starting_structure": "a calculated one, made by putting other elements into a structure from the Materials Project or the Crystallography Open Database and relaxing it with the learned potential PET-OMat"}, "ground_state": {"method": "r²SCAN", "program": "dft", "energy_above_hull_meV_per_atom": 52, "magnetic_order": "none"}, "notes_on_the_results": {"notes": ["The free electrons' plasma energy is 5.48 eV (6.1 along a, 5.9 along b and 4.2 along c). The plasmon is given for light polarised along a, where the crystal conducts best. That polarisation's ε₁ first rises through zero at 1.76 eV, but with an ε₂ of 19 that is too damped to count as a plasmon. The lowest zero that is sharp, or has little loss, is the plasmon at 19.08 eV.", "For light polarised along a, the ε₂ of the transitions between bands is already over 1 at 0.3 eV, the lowest energy that is looked at, so no onset is given. A clear window, in which it stays under 1 just above the plasmon, is looked for only where the plasmon lies under 5 eV.", "At 633 nm, by axis, ε is 3.0 + 18i along a, 1.2 + 22i along b and −1.3 + 27i along c. Depending on the polarisation, it reflects 49% along a, 54% along b and 59% along c, a contrast of 10 points.", "The absorption of a small sphere of it in water has no strong, clear peak between 0.5 and 5 eV, but rises to 34 μm² per μm³ by 5 eV. The sphere's plasmon needs ε₁ near −3.5 and a small ε₂.", "From 2.43 eV to 3.29 eV, ε₁ is negative for one polarisation and positive for another, and that is the widest of several such stretches. But to count as hyperbolic it has to be larger in size than ε₂ in both, and no such range is 0.05 eV wide. Within that stretch it comes nearest at 2.71 eV, where ε is 5.6 + 21i along a, −0.69 + 22i along b and −5.6 + 21i along c.", "The remaining notes are on the crystal's structure and ground state.", "Another structure of this formula, one from Alexandria in space group P4/mmm, lies 48 meV per atom below the crystal."]}, "run_times": {"this_property": ["r²SCAN single point with independent-particle optics (4 atoms, 1,024 k-points, 65 bands, k·p interpolation between the k-points): 78 s on 4 vCPUs (AMD EPYC)."]}}